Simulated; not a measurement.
{"formula": "Ba2Pt2Ge", "space_group": "C2/c", "property": "plasma frequency and Fermi velocity", "method": {"name": "r²SCAN", "program": "The DFT code and BoltzTraP2 26.3.1", "known_error": "In our tests on 28 metals, its plasma frequencies missed the measured ones by 13% in the median and were mostly too high, most of all in the magnets Fe and FeSn, at 1.7 and 2.6 times the measured."}, "notes": ["BoltzTraP2 interpolated the bands from 1651 irreducible k-points. The sums over the Fermi surface are at 300 K, without spin–orbit coupling. The plasma frequency is Drude's, unscreened. All electrons are taken to have one mean free path λ, which isn't calculated. Correlations that make electrons heavier are left out."], "values": {"plasma_frequency_eV": 2.08, "rms_fermi_velocity_1e5_m_per_s": 3.07, "resistivity_times_mean_free_path_1e-16_ohm_m2": 38.7, "lowest_plasma_frequency_eV": 1.47, "highest_plasma_frequency_eV": 2.75, "resistivity_times_mean_free_path_along_best_axis_1e-16_ohm_m2": 24.6, "resistivity_times_mean_free_path_along_worst_axis_1e-16_ohm_m2": 62.5}, "structure": {"cell": {"a": 10.076, "b": 6.209, "c": 8.414, "beta": 101.97}, "sites": [["Ba", "8f", 0.1517, 0.1262, 0.1495], ["Pt", "8f", 0.1236, 0.3746, 0.5005], ["Ge", "4e", 0, 0.598, 0.25]], "relaxed_in": "r²SCAN", "starting_structure": "a calculated one from the Alexandria database"}, "ground_state": {"method": "r²SCAN", "program": "dft", "energy_above_hull_meV_per_atom": 136, "magnetic_order": "none"}, "notes_on_the_results": {"notes": ["The plasma frequency is 2.75 eV at 8° from c, 1.80 at 8° from the normal to the bc plane and 1.47 along b, with a root mean square of 2.08. On their own k-mesh, these sums have 0.45 states per eV and atom at the Fermi level.", "The resistivity times λ is 24.6 × 10⁻¹⁶ Ω m² at 10° from c, 47.9 at 10° from the normal to the bc plane and 62.5 along b, with a harmonic mean of 38.7."]}, "run_times": {"this_property": ["r²SCAN single point with band energies, 8 runs (10 atoms, 192 k-points): from 15 s (bands at 85 k-points) to 62 s (bands at 825 k-points) on 16 vCPUs, summing to 5.0 min.", "BoltzTraP2, band interpolation and Boltzmann transport, 4 runs (10 atoms, 4 bands): from 2 s (85 irreducible k-points) to 10 s (1,651 irreducible k-points) on 4 vCPUs (AMD EPYC), summing to 19 s.", "Together these used 82 vCPU-minutes."]}}